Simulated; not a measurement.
{"formula": "Y6ZnS5", "space_group": "C2/m", "property": "band gap", "method": {"name": "HSE06, without phonons or spin–orbit coupling", "program": "dft", "known_error": "In our tests HSE06 closed several narrow gaps, of up to 0.3 eV, and an optical one of 0.75 eV. A zero can also be false where the real crystal has a lower symmetry."}, "notes": ["The calculation keeps the crystal's symmetry, so it could miss a gap that needs orbitals or charges to order, or atoms to pair."], "structure": {"cell": {"a": 6.853, "b": 11.845, "c": 6.845, "beta": 109.44}, "sites": [["Y", "4i", 0.2492, 0, 0.7519], ["Y", "8j", 0.2516, 0.334, 0.7522], ["Zn", "2a", 0, 0, 0], ["S", "2d", 0, 0.5, 0.5], ["S", "4g", 0, 0.3339, 0], ["S", "4h", 0, 0.1689, 0.5]], "relaxed_in": "r²SCAN", "starting_structure": "a calculated one from the Alexandria database"}, "values": {"band_gap_eV": 0.0}, "ground_state": {"method": "r²SCAN", "program": "dft", "energy_above_hull_meV_per_atom": 0, "band_gap_eV": 0.0, "magnetic_order": "none"}, "run_times": {"this_property": ["HSE06 single point with band energies (12 atoms, 63 k-points, bands at 12 k-points): 27 s on 16 vCPUs (AMD EPYC)."]}}